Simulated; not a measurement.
{"material": "amorphous SiO₂/largely crystalline HfO₂ with an oxide layer of 75% Mg and 25% Ga", "family": "dipole layers between amorphous silica and largely crystalline hafnia", "design": {"dopant": "Ga", "codopant": "Mg", "share": 75}, "added_cations_1e14_per_cm2": {"Ga": 1.81, "Mg": 5.44}, "method": "Learned potentials made this structure. NEP89 quenched the two films, and PET-MAD relaxed them, and then, with every mass set to 25 u, melted the middle of the stack at 5000 K, held it at 3200 K for 4.5 ps, cooled it to 1400 K in 9 ps and then to 100 K, and relaxed it. r²SCAN at 500 eV (PAW, Γ point, dipole correction) then relaxed it for up to 12 steps, towards 0.12 eV/Å. Atoms tagged 0 stayed where the potentials put them, and those tagged 2 moved as one body. The undoped stacks' and crystalline oxides' values were calculated beforehand in the DFT code, with the same PAW files. A threshold shift is the vacuum step of a blank, which is the same stack with a layer of HfO₂, less this stack's.", "check_against_measurements": "This method missed its check: for six elements, differences between mean shifts were 0.32 V off, where 0.25 was allowed and predicting no change gives 0.44. That supports a large change's direction, and not its size. The other quantities are unchecked. No measured shift was compared for Ga.", "limits": "There is no silicon channel, gate metal or fixed charge, and the layer was put at the interface by hand. The potentials have no explicit long-range electrostatics. PET-MAD's energies favour large dipoles more than r²SCAN's do, so it probably exaggerates differences between layers. The slab's free faces can set its gap. The melt's height is fixed by an assumed volume for each oxide, which the added thickness mostly repeats.", "note": "This is one small glass. Its step scatters from glass to glass by 0.6 to 1.2 V, depending on the layer, so only the mean of many is a prediction. A state's shares are as the DFT code divides it among the atoms, and another division would give other shares.", "zero_of_the_shifts": "The blank only adds HfO₂ to HfO₂, which should shift nothing, yet its vacuum step lies 0.26 ± 0.05 V from that of the stack with no layer, for an unknown cause. So the zero of these shifts is unsure by about that much, and those from the blank were mostly more negative than the measured ones. This layer's mean shift is negative from the blank and positive from the stack with no layer, so the calculation doesn't show which way it moves a threshold.", "threshold_shift_of_all_cells_V": {"mean": -0.257, "standard_error": 0.077, "cells": 128, "mean_from_the_stack_with_no_layer": 0.007}, "r2SCAN": {"vacuum_step_hafnia_less_silica_eV": 0.224, "slab_gap_eV": 3.717, "highest_filled_state_shares": {"Si": 0.0, "O": 0.95, "Hf": 0.04, "Mg": 0.01, "Ga": 0.0}, "lowest_empty_state_shares": {"Si": 0.24, "O": 0.68, "Hf": 0.02, "Mg": 0.05, "Ga": 0.01}, "threshold_shift_V": -2.002, "largest_force_left_eV_per_angstrom": 0.922, "dopants": {"Ga": {"effective_coordination_number": 4.26, "oxygen_bond_angstrom": 1.875, "share_of_its_oxygens_on_Si": 0.22, "share_of_its_oxygens_on_Hf": 0.78}, "Mg": {"effective_coordination_number": 4.17, "oxygen_bond_angstrom": 2.016, "share_of_its_oxygens_on_Si": 0.5, "share_of_its_oxygens_on_Hf": 0.61}}, "Si_O_Si_bridges": 42, "oxygens_on_one_Si": 12, "O_O_bonds": 0}, "structure_from_the_learned_potentials": {"cell_angstrom": [10.5, 10.5, 28.0], "elements": "Si O O Si O O O O O O O O O O Si O O O O Si O Si O Si O O O Si O O Si O Si Si O O O O O Si O O Si Si Si Si Si O O O O O O Si Si O O O Si Si Si Si O O O O O O Si Si O O O O O Hf O O Hf Hf O O O Hf Hf O Hf O Hf O O Hf O O O O O O O O O O Hf Hf O Hf O Hf Hf Hf O O Hf O O O O O O O O Hf O O O O O O Hf O O Hf O Hf Hf O Hf O Hf Hf Hf O O O Mg O O O Mg Mg O Ga Ga O Mg Mg O O O Mg O", "tags": "01100000110010110111111101010010011001101110101111100110110000110000011012222112121222122211122222122121112111112111221112112121122211112221212211111111111111111", "positions_angstrom": [[5.218, 5.362, 7.893], [3.606, 7.0, 11.052], [8.346, 3.714, 9.221], [4.324, 3.213, 6.004], [1.137, 1.319, 5.819], [6.629, 0.207, 6.022], [0.399, 10.289, 7.974], [4.559, 6.758, 7.334], [1.89, 5.402, 8.991], [1.969, 1.524, 11.93], [2.836, 3.386, 5.362], [2.194, 7.564, 6.549], [0.919, 8.024, 9.716], [7.838, 1.337, 8.139], [1.882, 3.745, 9.068], [9.889, 5.94, 9.857], [4.456, 1.588, 6.132], [9.116, 9.376, 9.73], [9.753, 8.451, 14.664], [0.09, 4.067, 14.247], [5.427, 5.856, 9.469], [4.4, 9.78, 9.291], [3.342, 0.268, 10.013], [6.324, 1.416, 11.732], [0.028, 6.51, 5.401], [7.167, 2.651, 15.701], [10.154, 7.907, 7.555], [0.956, 6.414, 10.002], [5.563, 3.87, 5.128], [4.366, 4.037, 7.426], [3.269, 3.989, 14.042], [4.326, 9.26, 6.181], [7.028, 4.199, 5.829], [9.62, 4.636, 8.964], [1.382, 5.891, 11.471], [3.38, 8.829, 8.546], [7.637, 2.713, 6.038], [5.354, 8.68, 10.041], [7.188, 0.002, 11.433], [1.472, 2.885, 6.098], [6.045, 7.008, 11.909], [9.71, 9.881, 12.231], [10.037, 9.846, 13.874], [0.607, 7.782, 6.231], [2.718, 6.384, 12.273], [0.201, 0.11, 6.352], [8.757, 10.316, 11.019], [6.784, 2.024, 13.135], [1.677, 3.943, 14.009], [9.838, 3.278, 13.015], [9.082, 0.508, 14.461], [1.792, 2.91, 7.69], [9.182, 0.542, 6.041], [5.158, 7.109, 10.571], [8.0, 2.169, 9.507], [9.522, 5.233, 7.451], [6.672, 2.272, 10.386], [2.934, 2.984, 10.048], [10.381, 8.952, 8.787], [7.81, 1.194, 6.537], [5.103, 0.162, 6.574], [3.623, 8.076, 7.12], [0.305, 3.553, 9.612], [9.156, 1.396, 10.484], [5.194, 0.178, 8.181], [0.514, 9.245, 5.517], [6.644, 5.122, 7.124], [0.252, 3.848, 5.625], [9.777, 5.136, 5.863], [3.239, 1.591, 10.933], [3.615, 5.164, 12.93], [8.309, 4.967, 5.142], [5.07, 2.486, 17.795], [5.424, 8.556, 21.048], [5.425, 5.838, 20.863], [1.927, 7.092, 22.445], [1.926, 5.838, 20.863], [5.571, 8.003, 17.319], [8.874, 5.935, 18.762], [5.422, 1.836, 22.437], [7.139, 9.937, 19.247], [3.672, 0.544, 22.801], [3.69, 10.48, 18.983], [7.173, 9.674, 21.334], [0.174, 4.429, 21.351], [1.921, 3.312, 21.055], [2.323, 8.481, 15.003], [7.17, 2.984, 22.871], [8.92, 1.837, 22.439], [8.923, 3.315, 21.058], [8.806, 9.881, 17.177], [3.679, 3.886, 17.382], [7.41, 1.911, 18.562], [7.173, 8.238, 22.867], [1.917, 0.588, 20.85], [8.928, 5.843, 20.869], [8.92, 0.59, 20.85], [1.926, 8.559, 21.047], [7.267, 7.126, 19.082], [0.171, 2.983, 22.872], [5.422, 0.586, 20.849], [4.258, 7.576, 14.941], [3.673, 4.426, 21.344], [1.814, 0.645, 18.515], [0.181, 4.668, 19.212], [5.331, 6.533, 18.738], [3.675, 8.24, 22.866], [1.911, 6.215, 18.764], [6.986, 3.589, 17.503], [0.315, 3.55, 17.441], [3.488, 7.335, 18.885], [3.573, 4.747, 19.201], [5.424, 7.09, 22.446], [7.356, 6.264, 14.643], [0.14, 7.238, 18.904], [5.515, 5.044, 17.391], [7.17, 0.542, 22.806], [3.677, 5.795, 22.818], [6.53, 9.069, 14.614], [8.937, 7.224, 16.974], [1.42, 10.062, 16.947], [3.674, 9.675, 21.33], [7.308, 4.578, 19.294], [1.845, 4.905, 17.178], [7.174, 5.795, 22.824], [10.203, 5.583, 14.504], [8.924, 8.561, 21.056], [0.149, 9.875, 19.183], [8.889, 0.616, 18.799], [5.424, 3.311, 21.052], [0.182, 5.796, 22.827], [1.92, 1.836, 22.438], [8.891, 4.443, 17.315], [5.557, 0.706, 18.622], [5.961, 7.326, 13.9], [6.006, 0.05, 16.777], [0.175, 9.677, 21.332], [0.169, 0.542, 22.807], [8.926, 7.094, 22.452], [0.038, 8.613, 17.414], [7.173, 4.429, 21.349], [2.244, 2.39, 17.564], [3.671, 2.984, 22.867], [0.178, 8.24, 22.865], [2.619, 0.877, 13.85], [1.148, 10.057, 14.053], [10.425, 1.862, 18.451], [2.202, 7.46, 13.316], [8.524, 2.37, 14.278], [7.623, 10.442, 15.601], [1.499, 7.517, 16.551], [5.051, 9.151, 15.929], [9.021, 6.77, 15.154], [3.615, 10.067, 15.076], [5.57, 2.55, 14.63], [0.217, 2.444, 11.498], [10.256, 3.095, 15.519], [4.697, 1.418, 11.671], [3.786, 2.466, 13.825], [7.372, 8.544, 17.786], [4.086, 4.277, 15.401]]}, "structure_after_r2SCAN": {"cell_angstrom": [10.5, 10.5, 28.0], "elements": "Si O O Si O O O O O O O O O O Si O O O O Si O Si O Si O O O Si O O Si O Si Si O O O O O Si O O Si Si Si Si Si O O O O O O Si Si O O O Si Si Si Si O O O O O O Si Si O O O O O Hf O O Hf Hf O O O Hf Hf O Hf O Hf O O Hf O O O O O O O O O O Hf Hf O Hf O Hf Hf Hf O O Hf O O O O O O O O Hf O O O O O O Hf O O Hf O Hf Hf O Hf O Hf Hf Hf O O O Mg O O O Mg Mg O Ga Ga O Mg Mg O O O Mg O", "tags": "01100000110010110111111101010010011001101110101111100110110000110000011012222112121222122211122222122121112111112111221112112121122211112221212211111111111111111", "positions_angstrom": [[5.218, 5.362, 7.893], [3.594, 7.058, 10.831], [8.339, 3.721, 9.2], [4.324, 3.213, 6.004], [1.137, 1.319, 5.819], [6.629, 0.207, 6.022], [0.399, 10.289, 7.974], [4.559, 6.758, 7.334], [1.848, 5.434, 8.907], [1.984, 1.692, 11.875], [2.836, 3.386, 5.362], [2.194, 7.564, 6.549], [0.915, 8.05, 9.709], [7.838, 1.337, 8.139], [1.884, 3.783, 9.042], [9.863, 5.969, 9.831], [4.456, 1.588, 6.132], [9.071, 9.381, 9.65], [9.762, 8.801, 14.618], [0.124, 4.417, 14.015], [5.477, 5.846, 9.447], [4.406, 9.78, 9.291], [3.388, 0.291, 10.046], [6.322, 1.417, 11.776], [0.028, 6.51, 5.401], [7.217, 3.307, 15.419], [10.154, 7.907, 7.555], [0.932, 6.434, 9.947], [5.563, 3.87, 5.128], [4.366, 4.037, 7.426], [3.314, 4.21, 13.897], [4.326, 9.26, 6.181], [7.028, 4.199, 5.829], [9.609, 4.648, 8.964], [1.393, 5.904, 11.386], [3.38, 8.829, 8.546], [7.637, 2.713, 6.038], [5.414, 8.688, 9.966], [7.163, 0.01, 11.35], [1.472, 2.885, 6.098], [6.012, 7.045, 11.874], [9.72, 9.856, 12.092], [10.125, 10.073, 13.684], [0.607, 7.782, 6.231], [2.78, 6.409, 12.08], [0.201, 0.11, 6.352], [8.729, 10.33, 10.937], [6.783, 1.846, 13.242], [1.702, 4.162, 13.764], [9.828, 3.629, 12.804], [9.258, 0.858, 14.134], [1.792, 2.91, 7.69], [9.182, 0.542, 6.041], [5.184, 7.127, 10.504], [7.985, 2.184, 9.51], [9.522, 5.233, 7.451], [6.704, 2.322, 10.458], [2.988, 3.037, 9.967], [10.381, 8.952, 8.787], [7.81, 1.194, 6.537], [5.103, 0.162, 6.574], [3.623, 8.076, 7.12], [0.312, 3.582, 9.596], [9.16, 1.414, 10.451], [5.194, 0.178, 8.181], [0.514, 9.245, 5.517], [6.644, 5.122, 7.124], [0.252, 3.848, 5.625], [9.777, 5.136, 5.863], [3.27, 1.669, 10.899], [3.703, 5.165, 12.595], [8.309, 4.967, 5.142], [5.055, 3.043, 17.306], [5.387, 9.212, 20.745], [5.388, 6.493, 20.561], [1.89, 7.748, 22.142], [1.889, 6.494, 20.561], [5.582, 8.788, 17.184], [8.856, 6.537, 18.501], [5.385, 2.492, 22.134], [7.1, 10.57, 18.912], [3.635, 1.199, 22.499], [3.674, 11.146, 18.646], [7.136, 10.33, 21.031], [0.137, 5.085, 21.048], [1.884, 3.967, 20.752], [2.431, 8.65, 14.731], [7.134, 3.64, 22.568], [8.884, 2.492, 22.137], [8.887, 3.971, 20.756], [8.762, 10.471, 16.871], [3.646, 4.505, 17.12], [7.348, 2.519, 18.199], [7.136, 8.894, 22.564], [1.88, 1.244, 20.547], [8.891, 6.499, 20.567], [8.884, 1.245, 20.548], [1.889, 9.214, 20.744], [7.225, 7.714, 18.861], [0.134, 3.639, 22.57], [5.385, 1.242, 20.547], [4.319, 7.832, 14.873], [3.637, 5.082, 21.041], [1.761, 1.278, 18.25], [0.146, 5.306, 18.919], [5.282, 7.158, 18.509], [3.638, 8.896, 22.563], [1.878, 6.871, 18.463], [6.976, 4.25, 17.157], [0.302, 4.159, 17.189], [3.463, 7.988, 18.607], [3.57, 5.412, 18.915], [5.388, 7.746, 22.143], [7.427, 6.498, 14.61], [0.114, 7.893, 18.627], [5.484, 5.701, 17.131], [7.134, 1.198, 22.504], [3.64, 6.451, 22.516], [6.571, 9.278, 14.366], [8.892, 7.795, 16.775], [1.349, 10.728, 16.672], [3.638, 10.331, 21.027], [7.323, 5.159, 18.983], [1.809, 5.511, 16.902], [7.138, 6.451, 22.521], [10.3, 5.963, 14.274], [8.888, 9.217, 20.753], [0.088, 10.504, 18.878], [8.844, 1.263, 18.488], [5.387, 3.966, 20.749], [0.145, 6.452, 22.524], [1.884, 2.492, 22.135], [8.906, 5.106, 16.972], [5.537, 1.27, 18.208], [5.992, 7.467, 13.842], [5.944, 0.773, 16.157], [0.139, 10.333, 21.029], [0.132, 1.198, 22.504], [8.89, 7.749, 22.149], [0.019, 9.248, 17.115], [7.136, 5.085, 21.046], [2.215, 3.017, 17.33], [3.635, 3.64, 22.564], [0.142, 8.895, 22.563], [2.572, 1.162, 13.809], [1.237, 10.196, 13.783], [10.393, 2.502, 18.23], [2.331, 7.495, 13.141], [8.561, 2.744, 14.123], [7.694, 10.716, 15.14], [1.516, 8.07, 16.378], [5.102, 9.612, 15.629], [9.088, 7.05, 15.07], [3.622, 10.308, 14.779], [5.574, 2.339, 14.903], [0.213, 2.558, 11.462], [10.236, 3.505, 15.311], [4.691, 1.524, 11.7], [3.829, 2.664, 13.978], [7.434, 9.095, 17.586], [3.96, 4.915, 15.188]]}, "run_times": ["melt and quench of 2 cells with the learned potential PET-MAD, 64 runs (161 atoms): 2,047 to 5,762 s each on 4 vCPUs (AMD EPYC, Intel Xeon).", "r²SCAN relaxation, 128 runs (161 atoms): 95 to 1,109 s each on 16 vCPUs (AMD EPYC, Intel Xeon).", "HSE06 single point, 4 runs (161 atoms): 437 to 727 s each on 16 vCPUs (AMD EPYC, Intel Xeon)."]}